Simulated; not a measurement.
{"formula": "Mg2SiSe4", "space_group": "Pnma", "property": "doping limits", "method": {"name": "r²SCAN supercells of the charged native defects, at one k-point, corrected for their size, and set against HSE06's band edges", "program": "VASP 6.6.1, with our DFT code for the band edges and the permittivity, and pydefect 0.10.1 for the correction", "known_error": "Where two crystals' limits differed by 0.75 eV or more, the one with the lower value had reached the higher measured carrier density in 26 of 26 p-type pairs, mostly against three oxides, and 36 of 47 n-type ones, and in wide gaps the limits can be too hopeful by 0.7 eV or more."}, "notes": ["The limits are from vacancies of Mg, Si and Se; the vacancy of a whole SiSe₄ ion; interstitial Mg, Si and Se; the antisites Se on Mg, Se on Si, Mg on Se, Si on Mg, Mg on Si and Si on Se. Net charges are in brackets, with any spin. With its electrons paired, each is taken at its usual charges, or, if it has none, at growing charges of both signs, up to one that is too great for it, and beyond 4 only as far as its ions' full charges lead. Unpaired electrons are tried where one of those states has a level for them. A listed state needn't be the defect's stable one anywhere in the gap, and at a high charge may include carriers that the host traps beside it. No molecular ion was calculated as an interstitial. The supercell has 56 atoms, and its images lie 10.0 Å apart. There, at one mean-value k-point, away from Γ, VASP relaxed 89 defect structures with PBEsol, and then, with r²SCAN, each defect's best at each charge that it held. A relaxation stops, often at its first step in the second functional, once it is predicted to gain under 4 meV more in the first or 8 meV in the second, and that gain is counted. One that runs out of steps may have up to 50 meV left. The size correction (after Kumagai and Oba) uses a static permittivity of 9.4 to 10.7 by axis.", "A limit is the Fermi level at which the first of these native defects costs nothing, and says nothing of whether a dopant dissolves or is shallow.", "The remaining notes are on the crystal's structure and ground state.", "The gap in r²SCAN is typically 20 to 30% too narrow, by our tests."], "structure": {"cell": {"a": 13.405, "b": 7.831, "c": 6.254}, "sites": [["Mg", "4a", 0, 0, 0], ["Mg", "4c", 0.2318, 0.25, 0.4939], ["Si", "4c", 0.4111, 0.25, 0.9045], ["Se", "4c", 0.0677, 0.25, 0.7431], ["Se", "4c", 0.4076, 0.25, 0.2646], ["Se", "8d", 0.1673, 0.5212, 0.2491]], "relaxed_in": "r²SCAN", "starting_structure": "a calculated one from the Materials Project"}, "values": {"host_band_gap_eV": 3.07, "p_type_limit_above_valence_band_eV": -0.07, "n_type_limit_below_conduction_band_eV": 0.85, "growth_for_these_limits": "the best for each doping"}, "ground_state": {"method": "r²SCAN", "program": "our DFT code", "energy_above_hull_meV_per_atom": 0, "magnetic_order": "none"}, "notes_on_the_results": {"notes": ["Aligned by the mean electrostatic potential, HSE06's valence-band top lies 0.35 eV below r²SCAN's, and its conduction-band bottom 0.11 eV above r²SCAN's, whose gap is 2.61 eV with the supercell's settings. The chemical potentials are bounded by the crystal's competing phases, calculated in our DFT code with r²SCAN at 0 K. Any lower form of its own formula is ignored.", "p-type limit: −0.07 eV, counted from the valence-band top into the gap, and so inside the band. Only with the Fermi level there would interstitial Mg (2+), Se on Mg (2+) and Si on Mg (2+) cost nothing. In a gap this wide, the error in that edge leaves it open whether p-type doping is hindered. This is in the growth that favours p-type doping most, with chemical potentials, counted from the elements at 0 K, of −2.89 eV for Mg, −1.51 eV for Si and −0.08 eV for Se.", "In that growth, with the Fermi level at the valence-band top, the formation energies, in the order in which the donors would pin it, are 0.13 eV for interstitial Mg (2+), 0.13 eV for Se on Mg (2+), 0.13 eV for Si on Mg (2+), 0.86 eV for interstitial Si (4+), 0.66 eV for the Se vacancy (2+), 1.72 eV for the SiSe₄ vacancy (4+), 2.03 eV for Mg on Se (4+), 1.65 eV for interstitial Si (3+, spin 1/2), 1.17 eV for Se on Si (2+), 2.52 eV for Mg on Se (3+, spin 1/2), 2.74 eV for the SiSe₄ vacancy (3+, spin 1/2), 0.99 eV for Se on Mg (+, spin 1/2), 1.06 eV for Si on Mg (+, spin 1/2), 2.37 eV for Mg on Se (2+), 1.31 eV for Se on Si (+, spin 1/2), 1.79 eV for the Se vacancy (+, spin 1/2), 2.40 eV for interstitial Mg (+, spin 1/2) and 4.42 eV for Mg on Se (+, spin 1/2). Where a defect costs more at a greater charge, by these energies it never takes that charge with the Fermi level in the gap. Interstitial Mg (2+) has 6 Se at 2.63 to 2.95 Å and 1 Si at 2.84 Å.", "n-type limit: 0.85 eV, counted from the conduction-band bottom into the gap. With the Fermi level there, the Mg vacancy (2−) costs nothing. This is in the growth that favours n-type doping most, with chemical potentials, counted from the elements at 0 K, of −2.09 eV for Mg, 0.00 eV for Si and −0.85 eV for Se, in equilibrium with elemental Si and solid MgSe from the Materials Project.", "In that growth, with the Fermi level at the conduction-band bottom, the formation energies, in the order in which the acceptors would pin it, are −1.70 eV for the Mg vacancy (2−), −1.33 eV for Mg on Si (2−), −0.24 eV for the Si vacancy (4−), 0.27 eV for Se on Mg (2−), 0.47 eV for the Si vacancy (3−, spin 1/2), 0.92 eV for Se on Mg (4−), 1.05 eV for Se on Mg (3−, spin 1/2), 0.52 eV for the Mg vacancy (−, spin 1/2), 1.79 eV for interstitial Se (3−, spin 1/2), 1.31 eV for interstitial Se (2−), 1.57 eV for Si on Se (2−), 2.53 eV for the Se vacancy (3−, spin 1/2), 1.87 eV for the Se vacancy (2−), 4.34 eV for Mg on Se (4−), 1.27 eV for Mg on Si (−, spin 1/2), 4.09 eV for Mg on Se (3−, spin 1/2), 1.98 eV for Se on Mg (−, spin 1/2), 2.06 eV for Si on Se (−, spin 1/2), 4.65 eV for Mg on Se (2−), 2.51 eV for interstitial Se (−, spin 1/2) and 4.41 eV for Mg on Se (−, spin 1/2). Where a defect costs more at a greater charge, by these energies it never takes that charge with the Fermi level in the gap. For a lower form of Se on Mg (4−) there is only a rough estimate from PBEsol, by which it would pin the Fermi level later. Around the Mg vacancy (2−), its 6 nearest Se (at first 2.70 to 2.76 Å away) move about 0.05 Å outwards.", "HSE06 often falls short in a gap this wide. DD-RSH-CAM, a hybrid whose exact exchange follows the crystal's screening in r²SCAN, puts the band edges 3.6 eV apart, by our DFT code and without spin–orbit coupling. With its edges in place of HSE06's, the same defects would give a p-type limit of 0.20 eV and an n-type limit of 1.08 eV. In our tests on four oxides and nitrides, published n-type limits lay within about 0.2 eV of DD-RSH-CAM's, and three p-type ones between the two hybrids'.", "Se on Mg (4+) and Se on Mg (3+) are left out, since each doesn't hold that charge here, and takes electrons from the valence band or from distant atoms. The Se vacancy (−) is left out, since it doesn't hold that charge here, and gives electrons to the conduction band or to distant atoms. Whether a defect holds a charge was tested only in PBEsol or r²SCAN, so a state that is left out might be held with the Fermi level between r²SCAN's band edge and HSE06's. The p-type limit lies beyond r²SCAN's own band edge, so such a state could pin the Fermi level sooner. A hole or an electron in a wide orbital that is made of a band's own states is taken to move with that band's edge from r²SCAN to HSE06. The formation energies above include that change, which is 0.35 eV for Mg on Si (−, spin 1/2)."]}, "run_times": {"this_property": ["Our DFT code, r²SCAN single point (28 atoms, 18 k-points): 23 s on 4 vCPUs (AMD EPYC).", "Our DFT code, HSE06 single point (28 atoms, 18 k-points): 1.9 min on 32 vCPUs (AMD EPYC).", "Our DFT code, r²SCAN single point with band energies (28 atoms, 32 k-points, bands at 4 k-points): 14 s on 16 vCPUs (AMD EPYC).", "Our DFT code, r²SCAN DFPT Γ-point phonons, permittivity and Born charges with their ground state (28 atoms, 24 k-points, further k-points of its own for the field's response): 3.7 min on 16 vCPUs (AMD EPYC).", "pydefect, finite-size charge corrections, 128 runs: 1 to 3 s each on 4 vCPUs, summing to 5.0 min.", "Our DFT code, r²SCAN DFPT permittivity and Born charges with their ground state (28 atoms, 24 k-points, further k-points of its own for the field's response): 80 s on 16 vCPUs (AMD EPYC).", "Our DFT code, RPA@r²SCAN dielectric matrix at one q-point with its ground state (28 atoms, 2 k-points, 2,739 empty bands, 100 eV screening cutoff): 2.8 min on 16 vCPUs (AMD EPYC).", "Our DFT code, DD-RSH-CAM single point (28 atoms, 18 k-points): 2.8 min on 32 vCPUs (AMD EPYC).", "Its runs, timed or not, include those on the perfect crystal, and any on an element, but not those behind its hull of competing phases."]}}